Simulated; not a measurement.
{"material": "amorphous As₉S₈₅Se₆", "family": "infrared chalcogenide glasses", "design": {"base": "S", "second": "Se", "second_percent": 6, "third": "As", "third_percent": 9, "fourth": null, "fourth_percent": 0}, "nominal_atomic_percent": {"As": 9.0, "S": 85.0, "Se": 6.0}, "method": "One cell of this glass, which learned potentials quenched from the melt and DFT then relaxed. One cell's values scatter about the glass's. The melts were cooled under a load, which was chosen to bring six trial glasses near their measured densities. So fast a quench leaves more disorder than a real glass has, and the composition may really crystallise or unmix. VASP then calculated the cells in r²SCAN+rVV10 at one k-point, without spin. A cell counts as relaxed if no force is over 0.15 eV/Å. A learned potential proposes how the ions follow a strain or a field, and directions in which it slides are pinned. That can leave one cell's modulus a fifth too high. The moduli are Voigt's averages, an upper bound. Neighbours are counted within 0.4 Å of the sum of their covalent radii but not across four-membered rings, and their means are over the atoms. The mean bond length averages each kind of bond's median. The formation energy is from the elements' crystals and molecules, whose runs had their own cutoff and k-meshes, with no correction. The electrons' responses are plain r²SCAN's. The spectrum is of independent electrons on a finer mesh, with the empty bands raised by HSE06's shift. Tauc's line is fitted where α is 100,000 to 400,000 per cm. The index is at 1550 nm, from that spectrum alone. The index leaves out the defects' absorption, below the Tauc gap or under 0.25 eV in r²SCAN. A nearly gapless cell's index can be a fifth from the others'.", "check_against_measurements": {"summary": "Against measurements on chalcogenide films and glasses, this method's mean error, and its root-mean-square error in a change, were: density 3% low and 4% (32 cases, and 1 with no value); Young's modulus 14% low and 20% (32 cases); index 7% high and 11% (18 cases); dielectric constant κ 4% high and 24% (8 cases, and 2 with no value); Tauc gap 22% low and 29% (27 cases). Over amorphous materials of all sorts, they were 1% high and 2% for 50 bond lengths, and 1% high and 13% for 53 coordination numbers. Between like materials the Tauc gap did no better than predicting no change. There were too few cases to judge dielectric constant κ. No formation energy or thermal conductivity was compared.", "properties": {"density": {"bar": "met", "least_change_taken_as_resolved": "10%"}, "Young's modulus": {"bar": "missed, with an error in a change of 20%, against a bar of 13% and 44% for predicting no change", "least_change_taken_as_resolved": "22%"}, "refractive index": {"bar": "missed, with an error in a change of 11%, against a bar of 3.5% and 22% for predicting no change", "least_change_taken_as_resolved": "13%"}, "mean bond length": {"bar": "missed, with an error in a change of 2.7% among films, against a bar of 2% and 22% for predicting no change", "least_change_taken_as_resolved": "4%"}, "mean coordination number": {"bar": "missed, with an error in a change of 13% (15% among films), against a bar of 10% and 69% for predicting no change", "least_change_taken_as_resolved": "17%"}}, "failed": {"Tauc gap, between like materials": "an error in a change of 29%, against a bar of 9% and 24% for predicting no change"}}, "atoms_in_the_cell": {"As": 10, "S": 87, "Se": 6}, "density_g_per_cm3": 2.322, "youngs_modulus_gpa": 9.538, "mean_coordination": 2.078, "mean_bond_length_angstrom": 2.135, "formation_energy_ev_per_atom": 0.064, "bulk_modulus_gpa": 8.41, "shear_modulus_gpa": 3.638, "failures": [], "structure_from_the_learned_potential": {"cubic_cell_side_angstrom": 14.028, "positions_angstrom": {"As": [[11.679, 12.812, 1.061], [3.221, 3.265, 1.019], [2.606, 4.639, 9.575], [10.179, 2.224, 5.352], [1.384, 13.471, 10.007], [9.739, 6.488, 7.903], [3.966, 1.775, 12.513], [9.97, 9.628, 8.528], [1.93, 6.256, 13.213], [4.995, 0.621, 2.656]], "S": [[2.972, 1.193, 1.83], [7.261, 2.216, 6.905], [3.46, 11.78, 1.656], [6.186, 0.245, 0.738], [10.64, 10.384, 13.211], [0.762, 6.983, 11.391], [5.852, 2.703, 3.122], [13.289, 12.643, 10.167], [12.083, 13.795, 13.11], [4.029, 8.318, 8.5], [3.183, 4.634, 2.879], [2.936, 0.345, 5.158], [12.056, 11.63, 4.246], [13.194, 5.455, 8.962], [8.572, 2.327, 10.55], [12.894, 10.284, 7.845], [12.663, 6.259, 13.856], [9.424, 13.004, 0.98], [5.653, 7.203, 1.058], [3.241, 2.448, 9.336], [9.231, 1.731, 3.336], [4.904, 2.333, 10.518], [13.976, 12.214, 4.03], [5.983, 3.752, 7.333], [1.812, 10.567, 1.228], [3.669, 13.574, 12.354], [7.85, 10.519, 10.81], [9.485, 13.307, 6.702], [2.257, 11.425, 9.565], [6.89, 7.645, 4.055], [9.999, 5.471, 1.691], [10.226, 6.492, 3.451], [10.309, 7.73, 9.731], [10.495, 8.994, 0.7], [0.374, 6.834, 0.726], [7.657, 12.141, 4.054], [7.447, 6.583, 8.006], [0.906, 9.03, 11.312], [7.271, 7.961, 2.035], [12.239, 9.134, 1.864], [9.995, 3.176, 9.54], [12.749, 12.242, 8.213], [6.051, 1.824, 13.488], [13.676, 6.921, 7.614], [2.008, 1.94, 5.86], [11.816, 9.574, 11.774], [7.19, 5.669, 4.339], [1.62, 13.568, 12.3], [7.725, 9.987, 8.832], [1.007, 3.311, 0.496], [8.075, 6.132, 12.098], [2.018, 7.051, 4.82], [12.179, 0.617, 2.383], [5.044, 10.536, 1.679], [4.332, 3.527, 4.191], [1.025, 11.861, 5.88], [11.86, 9.593, 3.82], [5.898, 10.653, 13.77], [1.185, 4.156, 12.674], [4.16, 8.341, 12.059], [5.846, 13.297, 6.719], [10.718, 1.953, 1.944], [4.306, 6.714, 7.31], [6.137, 5.248, 0.6], [4.384, 10.374, 12.465], [9.603, 4.648, 12.492], [6.846, 4.835, 8.87], [6.682, 0.609, 8.058], [9.713, 8.392, 6.647], [12.942, 6.649, 5.704], [7.848, 12.55, 10.889], [13.725, 9.871, 12.68], [13.09, 2.993, 6.439], [9.831, 13.11, 10.563], [6.35, 5.217, 12.567], [3.871, 13.142, 7.131], [9.214, 5.431, 4.873], [12.142, 3.078, 4.609], [1.357, 9.684, 2.974], [2.739, 5.391, 7.421], [11.127, 0.198, 5.897], [0.385, 5.758, 4.587], [10.854, 4.677, 10.993], [0.106, 1.258, 6.532], [0.641, 10.047, 6.524], [0.493, 3.879, 9.074], [8.924, 11.668, 5.607]], "Se": [[4.336, 11.798, 9.109], [2.701, 7.843, 2.924], [5.352, 7.838, 10.318], [8.684, 11.37, 2.247], [11.967, 4.616, 1.153], [10.238, 0.635, 12.077]]}}, "structure_relaxed_by_dft": {"cubic_cell_side_angstrom": 14.209, "positions_angstrom": {"As": [[11.747, 12.971, 1.112], [3.222, 3.088, 1.148], [2.591, 4.825, 9.805], [10.457, 2.035, 5.558], [1.535, 13.424, 10.32], [9.861, 6.659, 8.054], [3.976, 1.648, 12.661], [10.209, 9.79, 8.675], [1.933, 6.568, 13.705], [5.071, 0.567, 2.624]], "S": [[2.967, 0.945, 1.838], [7.27, 2.54, 6.906], [3.515, 11.723, 1.717], [6.241, 0.194, 0.695], [10.72, 10.475, 13.467], [0.792, 7.207, 11.838], [5.809, 2.744, 2.854], [13.675, 12.498, 10.437], [12.382, 13.743, 13.27], [4.231, 8.559, 8.425], [2.869, 4.288, 3.055], [2.873, 0.57, 5.213], [11.963, 11.661, 4.092], [13.423, 5.895, 9.168], [8.324, 2.33, 10.908], [13.044, 10.728, 7.671], [12.84, 6.145, 14.067], [9.522, 13.292, 0.914], [5.574, 7.029, 1.126], [3.135, 2.601, 9.561], [9.349, 1.658, 3.603], [4.837, 2.397, 10.673], [13.919, 12.144, 3.733], [5.97, 3.921, 7.685], [1.849, 10.543, 1.297], [3.92, 13.606, 12.432], [8.053, 10.944, 10.86], [9.828, 13.288, 6.697], [2.492, 11.488, 9.562], [6.864, 7.202, 4.165], [10.154, 5.439, 1.735], [10.444, 6.467, 3.471], [10.393, 7.892, 9.904], [10.469, 8.991, 0.667], [0.242, 6.786, 0.967], [7.82, 12.464, 4.03], [7.575, 6.75, 8.049], [0.947, 9.263, 11.737], [7.22, 7.663, 2.179], [12.177, 9.098, 1.862], [9.712, 3.007, 9.763], [13.049, 12.578, 8.475], [6.083, 1.776, 13.633], [13.886, 7.248, 7.697], [2.048, 2.124, 6.029], [11.969, 9.772, 12.048], [7.541, 5.298, 4.42], [1.908, 13.283, 12.574], [7.979, 10.328, 8.904], [1.087, 3.38, 0.426], [8.124, 6.377, 12.252], [2.032, 7.004, 4.923], [12.273, 0.655, 2.36], [5.108, 10.479, 1.542], [4.54, 3.614, 4.166], [0.742, 12.236, 5.555], [11.779, 9.618, 3.791], [5.875, 10.768, 13.828], [1.571, 4.396, 12.946], [4.293, 8.433, 12.003], [6.072, 13.708, 6.837], [10.751, 1.964, 2.122], [4.408, 6.776, 7.455], [6.07, 5.184, 0.358], [4.326, 10.42, 12.561], [9.662, 4.943, 12.52], [6.984, 5.056, 9.054], [7.086, 0.834, 8.037], [9.936, 8.546, 6.78], [13.099, 6.84, 5.848], [8.16, 12.99, 10.854], [13.843, 10.072, 13.024], [13.231, 3.125, 6.627], [10.132, 13.509, 10.54], [6.361, 5.413, 12.536], [4.145, 13.614, 7.455], [9.53, 5.409, 4.989], [12.31, 3.086, 4.775], [1.313, 9.675, 3.029], [2.733, 5.621, 7.669], [11.471, 14.191, 5.858], [0.352, 5.806, 4.811], [10.663, 4.7, 10.831], [0.164, 1.456, 6.756], [0.61, 10.486, 6.521], [0.438, 4.238, 9.246], [9.091, 11.788, 5.518]], "Se": [[4.535, 12.05, 9.122], [2.637, 7.821, 2.998], [5.559, 8.332, 10.215], [8.645, 11.678, 2.142], [12.053, 4.492, 1.09], [10.779, 0.61, 12.209]]}}, "run_times": ["melt and quench on a learned NEP in LAMMPS, and an anneal on PET-MAD-S 1.6, 6 runs (97 to 104 atoms): 1,179 to 1,331 s each on 4 vCPUs (AMD EPYC).", "r²SCAN+rVV10 relaxation in VASP, 6 runs (97 to 104 atoms): 332 to 5,881 s each on 16 vCPUs (AMD EPYC, Intel Xeon).", "r²SCAN response to a field in VASP, 2 runs (97 to 104 atoms): 1,241 to 2,090 s each on 16 vCPUs (AMD EPYC).", "r²SCAN+rVV10 force constants in VASP, 2 runs (97 to 104 atoms): 377 to 627 s each on 16 vCPUs (AMD EPYC, Intel Xeon).", "r²SCAN+rVV10 elastic constants in VASP, 5 runs (97 to 104 atoms): 644 to 7,009 s each on 16 vCPUs (AMD EPYC).", "HSE06 levels in VASP, 4 runs (97 to 104 atoms): 136 to 2,085 s each on 16 vCPUs (AMD EPYC).", "r²SCAN optical spectrum in VASP, 4 runs (97 to 104 atoms): 467 to 1,344 s each on 16 vCPUs (AMD EPYC, Intel Xeon).", "r²SCAN response to a field in VASP, with no result, 2 runs: 79 to 242 s each on 16 vCPUs (AMD EPYC, Intel Xeon).", "r²SCAN+rVV10 elastic constants in VASP, with no result: 263 s on 16 vCPUs (AMD EPYC)."]}